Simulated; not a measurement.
{"formula": "CsLiSO4", "space_group": "Pnma", "property": "relaxed structure and ground state", "method": {"name": "SCAN", "program": "VASP 6.6.1", "in_general": "The crystal is relaxed with density functional theory in VASP, a plane-wave PAW code, using SCAN, a meta-GGA functional, with spin. DFT starts from a learned potential's guess (PET-MAD or PET-OMat) where that lies near the starting structure, and from the starting structure too where the guess goes far. A few collinear magnetic orders are tried wherever a moment survives, and the relaxation keeps the starting symmetry unless such an order lowers it. All this is at 0 K, for perfectly ordered crystals, without zero-point energy, spin–orbit coupling, a Hubbard U or long-range dispersion forces. VASP gives the energies, forces and stresses, and our own optimiser moves the atoms and the cell, with the stress corrected for the finite cutoff."}, "structure": {"cell": {"a": 8.609, "b": 5.437, "c": 9.533}, "sites": [["Cs", "4c", 0.0035, 0.25, 0.2192], ["Li", "4c", 0.3201, 0.25, 0.9173], ["S", "4c", 0.2098, 0.25, 0.5796], ["O", "4c", 0.0393, 0.25, 0.5779], ["O", "4c", 0.2659, 0.25, 0.7256], ["O", "8d", 0.2304, 0.529, 0.007]], "relaxed_in": "SCAN", "starting_structure": "a measured one from the Crystallography Open Database", "before_relaxation": {"space_group": "Pnma", "cell": {"a": 8.82, "b": 5.456, "c": 9.456}, "sites": [["Cs", "4c", 0.0015, 0.25, 0.2157], ["Li", "4c", 0.331, 0.25, 0.916], ["S", "4c", 0.204, 0.25, 0.5831], ["O", "4c", 0.0412, 0.25, 0.594], ["O", "4c", 0.2632, 0.25, 0.726], ["O", "8d", 0.2391, 0.5325, 0.0101]]}}, "values": {"volume_Å3_per_atom": 15.93, "density_g_per_cm3": 3.51, "formation_energy_eV_per_atom": -2.097, "band_gap_eV": 6.09, "least_direct_gap_eV": 6.09, "magnetic_order": "none"}, "measured": ["Measured at an unlisted temperature: a = 8.820 Å, b = 5.456 Å and c = 9.456 Å (Doklady Akademii Nauk SSSR 247, 1384, 1979; COD 1530212). The relaxed volume is 1.9% smaller. In the measured cell, the relaxed fractional coordinates put every atom within 0.16 Å of its measured place."], "notes_on_the_results": {"notes": ["Relaxed CsLiSO₄: space group Pnma, 28 atoms in the primitive cell, 15.93 Å³ per atom, 3.51 g/cm³", "Neighbours: Cs has 11 O at 3.19 to 3.61 Å [4 more O at 3.77 to 3.83 Å]. Li has 4 O (2 at 1.89 and 2 at 1.90 Å) [LiO₄ tetrahedron, angles 106 to 113°]. S has 4 O (2 at 1.47 and 2 at 1.48 Å). O1 has 1 S at 1.47 Å, 1 Li at 1.89 Å and 3 Cs (2 at 3.36 and 1 at 3.43 Å). O2 has 1 S at 1.47 Å, 1 Li at 1.89 Å and 4 Cs (2 at 3.37 and 2 at 3.61 Å). O3 has 1 S at 1.48 Å, 1 Li at 1.90 Å and 2 Cs at 3.19 Å. The shortest Cs–Li distance is 3.64 Å and Cs–S 3.80 Å.", "DFT ends in this structure both from the starting structure and from a learned potential's guess.", "Formation energy: −2.097 eV per atom, from bcc Cs (space group Im-3m), bcc Li (space group Im-3m), orthorhombic S₈ (space group Fddd) and O₂ molecules.", "Magnetism: no moments survive from a start with parallel spins.", "Band gap (SCAN): 6.09 eV, direct, at Γ."]}, "run_times": {"this_calculation": ["The learned potential PET-MAD, first guess at the structure, which DFT may not use (28 atoms): 19 s on 4 vCPUs (Intel Xeon).", "VASP, SCAN single point, 2 runs (28 atoms, 12 k-points, spin-polarised, light settings): 10 to 11 min each on 4 vCPUs (AMD EPYC).", "VASP, SCAN single point (28 atoms, 54 k-points): 5.5 min on 16 vCPUs (AMD EPYC).", "The learned potential PET-OMat, finite-difference Hessian to precondition DFT's relaxation, 2 runs (28 atoms): 11 to 12 s each on 4 vCPUs (AMD EPYC).", "VASP, SCAN relaxation, 2 runs (28 atoms, 12 k-points): 15 min (6 steps) and 17 min (8 steps) on 16 vCPUs (AMD EPYC).", "VASP, SCAN single point with band energies (28 atoms, 24 k-points, bands at 39 k-points): 13 min on 16 vCPUs (AMD EPYC).", "Together these used 15 vCPU-hours."]}}